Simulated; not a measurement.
{"formula": "BeCdGe2P4", "space_group": "I-4", "property": "infrared spectrum", "method": {"name": "r²SCAN, from the harmonic vibrations at Γ and the Born charges", "program": "dft", "known_error": "In our tests of r²SCAN on 200 measured infrared and Raman lines of 41 crystals, half of the frequencies were within 1.6% and nine in ten within 7%, soft ones worst, but no intensity was compared with a measurement."}, "notes": ["By symmetry, the optical modes are 3A, seen in Raman spectra alone; and 6B + 6E, seen in both Raman and infrared spectra.", "Only a few kinds of bond are examined in naming a mode's motion, so it may also stretch others.", "The lines are at their harmonic, transverse frequencies. Stability away from Γ wasn't calculated. Intensities are areas, averaged over directions and for a mole of the formula as it's written. A relative one has the largest as 100, and is null where symmetry forbids the line. Brackets give the direction of the field that is absorbed. Only the main shares of the kinetic energy are given.", "The remaining notes are on the crystal's structure and ground state.", "The gap in r²SCAN is typically 20 to 30% too narrow, by our tests."], "structure": {"cell": {"a": 5.444, "c": 10.735}, "sites": [["Be", "2a", 0, 0, 0], ["Cd", "2c", 0, 0.5, 0.25], ["Ge", "2b", 0, 0, 0.5], ["Ge", "2d", 0, 0.5, 0.75], ["P", "8g", 0.2247, 0.2538, 0.8854]], "relaxed_in": "r²SCAN", "starting_structure": "a calculated one from the Open Quantum Materials Database"}, "values": {"infrared_active_lines": 12, "strongest_line_cm-1": 491, "its_intensity_km_per_mol": 1049, "total_intensity_km_per_mol": 2402, "highest_polar_longitudinal_frequency_cm-1": 529, "lines": [{"frequency_cm-1": 96, "symmetry": "E (⊥ c)", "relative_intensity": 0, "raman_active": true, "kinetic_energy": "Cd 48%, Ge 27%, P 23%"}, {"frequency_cm-1": 104, "symmetry": "B (∥ c)", "relative_intensity": 0, "raman_active": true, "kinetic_energy": "Cd 57%, Ge 30%"}, {"frequency_cm-1": 154, "symmetry": "E (⊥ c)", "relative_intensity": 0, "raman_active": true, "kinetic_energy": "Ge 69%, P 21%"}, {"frequency_cm-1": 177, "symmetry": "B (∥ c)", "relative_intensity": 1, "raman_active": true, "kinetic_energy": "Ge 68%, P 22%"}, {"frequency_cm-1": 274, "symmetry": "E (⊥ c)", "relative_intensity": 12, "raman_active": true, "kinetic_energy": "P 59%, Ge 20%"}, {"frequency_cm-1": 289, "symmetry": "B (∥ c)", "relative_intensity": 19, "raman_active": true, "kinetic_energy": "P 50%, Ge 32%"}, {"frequency_cm-1": 303, "symmetry": "A", "relative_intensity": null, "raman_active": true, "kinetic_energy": "P 100%"}, {"frequency_cm-1": 330, "symmetry": "A", "relative_intensity": null, "raman_active": true, "kinetic_energy": "P 100%"}, {"frequency_cm-1": 340, "symmetry": "E (⊥ c)", "relative_intensity": 26, "raman_active": true, "kinetic_energy": "P 70%, Ge 24%", "motion": "stretches Ge–P"}, {"frequency_cm-1": 352, "symmetry": "B (∥ c)", "relative_intensity": 15, "raman_active": true, "kinetic_energy": "P 84%", "motion": "stretches Ge–P"}, {"frequency_cm-1": 360, "symmetry": "A", "relative_intensity": null, "raman_active": true, "kinetic_energy": "P 100%", "motion": "stretches Ge–P"}, {"frequency_cm-1": 371, "symmetry": "E (⊥ c)", "relative_intensity": 24, "raman_active": true, "kinetic_energy": "P 76%, Ge 23%", "motion": "stretches Ge–P"}, {"frequency_cm-1": 399, "symmetry": "B (∥ c)", "relative_intensity": 3, "raman_active": true, "kinetic_energy": "P 81%, Ge 16%", "motion": "stretches Ge–P"}, {"frequency_cm-1": 491, "symmetry": "E (⊥ c)", "relative_intensity": 100, "raman_active": true, "kinetic_energy": "Be 80%, P 19%", "motion": "stretches Be–P"}, {"frequency_cm-1": 520, "symmetry": "B (∥ c)", "relative_intensity": 28, "raman_active": true, "kinetic_energy": "Be 79%, P 20%", "motion": "stretches Be–P"}]}, "ground_state": {"method": "r²SCAN", "program": "dft", "energy_above_hull_meV_per_atom": 44, "magnetic_order": "none"}, "notes_on_the_results": {"notes": ["The Born charges, as means over directions and each element's atoms, are 1.37 for Be, 1.64 for Cd, 2.18 for Ge and −1.84 for P. A line's dipole needn't follow from the mean Born charges, since their principal values run from 1.01 to 1.56 for Be."]}, "run_times": {"this_property": ["r²SCAN DFPT Γ-point phonons, permittivity and Born charges with their ground state (8 atoms, 5×5×5 k-mesh, further k-points of its own for the field's response): 23 s on 16 vCPUs (AMD EPYC)."]}}